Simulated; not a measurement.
{"step": "CFCOH* → CFCO* + H*", "face": "Ru(0001)", "about": "Part of a network of reactions for the thermal atomic layer deposition of Ru on itself. The slab was cut from the crystal at rev-vdW-DF2's lattice (a = 2.711, c = 4.276 Å), and is 6.4 Å thick, with its lowest 50% of atoms held. In rev-vdW-DF2's tests of this slab with Cl, CO and an adatom, a finer k-mesh than the energies' moved an energy of adsorption by up to 0.01 eV (0.5%), a wider cell (where the site was the same) by 0.01 eV (0.6%), and more held layers by 0.07 eV (3.3%), where the percentages are of those energies' mean size.", "method": "Plane-wave PAW DFT in our DFT code. rev-vdW-DF2 made the structures and vibrations, from starts that learned potentials proposed, and r²SCAN+rVV10, optB88-vdW and RPBE are single points on those structures. optB88-vdW is close kin to rev-vdW-DF2, so their agreement shows little, and RPBE has no dispersion, so it binds large fragments too weakly. A star marks what is adsorbed. Each fragment is alone in its cell on a clean face, where a film that grows is crowded and rough. Energies are electronic, with no zero-point energy unless they say so. The slab is Ru64, with its lowest 32 atoms held, in a cell of 1.02 nm² by 22.5 Å, with a dipole correction. Its k-mesh is 2×2 shifted for structures and 3×3 shifted for energies, which are extrapolated from a Gaussian smearing of 0.2 eV. Each energy had a search for lower electronic states. rev-vdW-DF2's also tested for a magnet, and the other methods have spin only where it found one. Wavenumbers are with the slab held still, so by the reduced mass the stretch of a bond to one of its atoms is too low, by up to about half where that atom is much the lighter. Reactants and products are each at their lowest found, and apart, from runs that aren't among those timed here. Free molecules and solids were relaxed in rev-vdW-DF2 too, in cells and meshes of their own, and each method has one cutoff for them and the slab. Atoms count as bonded within 1.22 times the sum of their covalent radii plus 0.1 Å, and hollows of different stacking aren't told apart.", "search": "The learned potential PET-MAD began 18 scans and 40 guesses with the bonds half made, and refined the lowest, which it also tried at 24 other places. Another learned potential climbed from 32 copies of the lowest tops. DFT tried 3 of the lowest paths, and a lower one may exist. Moves between sites and conformers are taken to be faster than the step. One calculator jumped between all these structures, which is the likely cause of any warning on its trajectory's energy.", "known_errors": ["Against 15 barriers of small molecules on Ru, Rh, Ir and NiAl, derived from measurements (three are those of functionals that match molecular beams, one of them RPBE), the mean absolute error was 0.41 eV (46% of the mean size) in rev-vdW-DF2, 0.50 (55%) in r²SCAN+rVV10, 0.35 (39%) in optB88-vdW and 0.16 (18%) in RPBE. On average rev-vdW-DF2 put the 7 from the gas 0.56 eV (77%) too low, the 5 splittings on the surface 0.29 eV (31%) too low and the 3 recombinations 0.28 eV (22%) too high. In rev-vdW-DF2, 29 differences between them of over 0.2 eV (0.87 on average) were 58% off, and 86% had the right sign. So rev-vdW-DF2 missed our pass mark (0.2 eV and 25%, with differences under 50% off and 85% right in sign). RPBE met it. Trends between faces are barely tested. No measured case had a halogen, a precursor or a large ligand, or was on Mo or a silicide.", "A random 162 steps were searched again on PET-MAD alone, about three times as hard and from another seed. In rev-vdW-DF2 its top was over 0.1 eV lower (about 14% of a typical barrier) in 24, and that much higher in 11. Only 10 of the lower ones were converged saddles that lead to the products, and those were at most 0.5 eV lower.", "As a test of the program alone, VASP made r²SCAN+rVV10 single points on the same structures for 1099 steps of smaller fragments without spin. Its barriers differed from our DFT code's by a mean 0.004 eV (0.6% of their mean size), and by at most 0.03."], "outcome": "The top is a saddle that was converged on DFT's forces, with a negative curvature along its mode. DFT relaxations from its two sides gave the structures before and after it. Those could stop at 0.05 eV/Å, so either may be a shelf and no true minimum.", "top_above_the_reactants_eV": {"rev-vdW-DF2": 1.09, "r²SCAN+rVV10": 1.12, "optB88-vdW": 1.2, "RPBE": 1.26, "range": "0.17 eV, 15% of their mean size (0.11 eV without RPBE)"}, "top_above_the_free_molecule_eV": {"rev-vdW-DF2": -3.35, "r²SCAN+rVV10": -3.69, "optB88-vdW": -3.15, "RPBE": -2.3, "range": "1.39 eV, 45% of their mean size (0.54 eV without RPBE)", "signs": "agree"}, "reaction_energy_eV": {"rev-vdW-DF2": -0.26, "r²SCAN+rVV10": -0.36, "optB88-vdW": -0.16, "RPBE": -0.11, "range": "0.25 eV, 112% of their mean size (0.20 eV without RPBE)", "signs": "agree"}, "rates": {"about": "By transition-state theory, at kT/h over the highest in free energy of the top and the two sides, with no tunnelling, diffusion or count of equivalent paths. Where two fragments meet, a constant is per site, and is to be multiplied by both coverages. The adsorbate's atoms vibrate harmonically on a rigid slab, with imaginary modes and those under 50 cm⁻¹ raised to that, which understates the entropy of what is loosely bound.", "°C": [200, 300, 400], "forward": {"rev-vdW-DF2_zero_point_change_to_the_top_eV": -0.24, "rev-vdW-DF2_prefactor_over_the_top_at_300_°C_per_s": "7.3e+12", "log10_rate_constant_per_s": {"rev-vdW-DF2": [3.7, 5.4, 6.6], "r²SCAN+rVV10": [3.4, 5.1, 6.3], "optB88-vdW": [2.5, 4.4, 5.7], "RPBE": [1.9, 3.9, 5.3], "range": [1.8, 1.5, 1.3], "range_without_RPBE": [1.2, 1.0, 0.9]}}, "backward": {"rev-vdW-DF2_zero_point_change_to_the_top_eV": -0.06, "rev-vdW-DF2_prefactor_over_the_top_at_300_°C_per_s": "1.4e+13", "log10_rate_constant_per_s": {"rev-vdW-DF2": [-0.6, 1.8, 3.6], "r²SCAN+rVV10": [-2.0, 0.7, 2.6], "optB88-vdW": [-0.8, 1.7, 3.4], "RPBE": [-0.8, 1.7, 3.4], "range": [1.4, 1.1, 1.0], "range_without_RPBE": [1.4, 1.1, 1.0]}}, "from_the_gas": {"about": "Of an ideal gas that is trapped at every collision, and then either leaves or takes this step, on 15 sites a nm².", "collisions_per_site_and_s_at_10_Pa": [10000.0, 9500.0, 8700.0], "log10_chance_per_collision": {"rev-vdW-DF2": [0.0, 0.0, 0.0], "r²SCAN+rVV10": [0.0, 0.0, 0.0], "optB88-vdW": [0.0, 0.0, 0.0], "RPBE": [0.0, 0.0, 0.0], "range": [0.0, 0.0, 0.0], "range_without_RPBE": [0.0, 0.0, 0.0]}}}, "in_rev-vdW-DF2": {"apart": {"CFCOH*": "C to 2 Ru (×2)", "H*": "H to 3 Ru", "CFCO*": "O to 1 Ru; C to 3 Ru (×2)"}, "along_the_path": {"before": {"eV_against_the_top_on_the_structures_mesh": -0.91, "parting_O1–H2_Å": 0.98, "bonded": "C to 3 Ru (×2)"}, "top": {"eV_against_the_top_on_the_structures_mesh": 0.0, "parting_O1–H2_Å": 1.36, "bonded": "O to 1 Ru; H to 1 Ru; C to 3 Ru (×2)"}, "after": {"eV_against_the_top_on_the_structures_mesh": -1.12, "parting_O1–H2_Å": 2.6, "bonded": "O to 1 Ru; H to 2 Ru; C to 3 Ru (×2)"}}, "at_the_top": {"bonds_to_the_slab_Å": {"O1–Ru(s)": [2.33], "H2–Ru(s)": [1.94], "C3–Ru(s)": [2.04, 2.15, 2.28], "C4–Ru(s)": [2.1, 2.25, 2.34]}, "own_bonds_Å": {"O1–C3": 1.33, "C3–C4": 1.44, "C4–F5": 1.36}, "bader_charge_e": -0.81, "bader_charges_e": {"O1": -0.95, "H2": 0.18, "C3": 0.28, "C4": 0.28, "F5": -0.61}, "work_function_eV": {"clean": 5.3, "with_it": 5.58}, "d_band_centre_of_the_bonded_atoms_when_clean_eV": -1.46, "largest_move_of_a_slab_atom_Å": 0.15, "wavenumbers_cm-1": "1468i 71 127 171 216 259 299 402 437 594 729 818 1050 1113 1291", "structure_Å": "O1 0.00 0.00 2.22; H2 -0.13 -1.16 1.53; C3 0.84 0.66 1.42; C4 1.99 1.51 1.63; F5 2.34 1.77 2.91; Ru(s) -0.80 -0.12 0.04; Ru(s) 2.07 -0.20 0.03; Ru(s) 0.57 2.32 0.07; Ru(s) 3.25 2.20 0.09"}}, "notes": ["No barrier was sought between the gas and its adsorbed state."], "run_times": ["a search for a fragment's poses with the learned potential PET-MAD (69 atoms): 369 s on 16 vCPUs (Intel Xeon).", "a search for a step's saddles with the learned potential PET-MAD (69 atoms): 1,071 s on 16 vCPUs (AMD EPYC).", "rev-vdW-DF2 search for a saddle and its ends in our DFT code, with the learned potential PET-MAD choosing the steps (69 atoms): 842 s on 16 vCPUs (Intel Xeon).", "rev-vdW-DF2 relaxation of a slab in our DFT code (64 atoms): 29 s on 16 vCPUs (AMD EPYC).", "rev-vdW-DF2 single point on a slab in our DFT code, with a search for lower electronic states, 3 runs (64 to 69 atoms): 16 to 310 s each on 16 vCPUs (AMD EPYC).", "r²SCAN+rVV10 single point on a slab in our DFT code, with a search for lower electronic states, 2 runs (64 to 69 atoms): 130 to 170 s each on 16 vCPUs (AMD EPYC).", "optB88-vdW single point on a slab in our DFT code, with a search for lower electronic states, 2 runs (64 to 69 atoms): 32 to 83 s each on 16 vCPUs (AMD EPYC, Intel Xeon).", "RPBE single point on a slab in our DFT code, with a search for lower electronic states, 2 runs (64 to 69 atoms): 24 to 39 s each on 16 vCPUs (AMD EPYC).", "searches for saddles and their ends with a learned potential, and not DFT (69 atoms): 13 s on one shared H100.", "rev-vdW-DF2 force constants of an adsorbate by finite differences in our DFT code (69 atoms): 603 s on 16 vCPUs (AMD EPYC)."]}